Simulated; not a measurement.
{"step": "CH3O* → HCHO* + H*", "face": "β-Mo₂N(001)", "about": "Part of a network of reactions for the thermal atomic layer deposition of Mo2N on itself. The slab was cut from the crystal at rev-vdW-DF2's lattice (a = 4.244, c = 7.987 Å), and is 10.3 Å thick, with its lowest 67% of atoms held and Mo and N outermost. In rev-vdW-DF2 it had the lowest surface energy of 12 endings with the film's own formula, of 8 low-index faces that aren't polar, each in its smallest cell. In rev-vdW-DF2's tests of this slab with Cl, CO and an adatom, a finer k-mesh than the energies' moved an energy of adsorption by up to 0.03 eV (1.3%), a wider cell (where the site was the same) by 0.01 eV (0.4%), and more held layers by 0.01 eV (0.6%), where the percentages are of those energies' mean size. In rev-vdW-DF2 3.5% of the bulk crystal's phonon modes are imaginary, down to 125i cm⁻¹, so it may distort, though this slab didn't. By that functional's static energies this ending would take up more N wherever the film is stable, so a lone fragment here binds to a face that would probably be partly covered. Vibrations are taken on a rigid slab, so by the reduced mass the stretch of a bond to one of its N, other than H's, can be a quarter or more too low. The film is taken to be this form of the crystal, though it may grow in another, or be amorphous.", "method": "Plane-wave PAW DFT in our DFT code. rev-vdW-DF2 made the structures and vibrations, from starts that learned potentials proposed, and r²SCAN+rVV10, optB88-vdW and RPBE are single points on those structures. optB88-vdW is close kin to rev-vdW-DF2, so their agreement shows little, and RPBE has no dispersion, so it binds large fragments too weakly. A star marks what is adsorbed. Each fragment is alone in its cell on a clean face, where a film that grows is crowded and rough. Energies are electronic, with no zero-point energy unless they say so. The slab is Mo72N36, with its lowest 72 atoms held, in a cell of 1.08 nm² by 27.5 Å, with a dipole correction. Its k-mesh is 2×2 shifted for structures and 3×3 shifted for energies, which are extrapolated from a Gaussian smearing of 0.2 eV. Each energy had a search for lower electronic states. rev-vdW-DF2's also tested for a magnet, and the other methods have spin only where it found one. Wavenumbers are with the slab held still, so by the reduced mass the stretch of a bond to one of its atoms is too low, by up to about half where that atom is much the lighter. Reactants and products are each at their lowest found, and apart, from runs that aren't among those timed here. Atoms count as bonded within 1.22 times the sum of their covalent radii plus 0.1 Å, and hollows of different stacking aren't told apart.", "search": "The learned potential PET-MAD began 18 scans and 40 guesses with the bonds half made, and refined the lowest, which it also tried at 24 other places. Another learned potential climbed from 32 copies of the lowest tops. DFT tried 5 of the lowest paths, and a lower one may exist. Moves between sites and conformers are taken to be faster than the step. One calculator jumped between all these structures, which is the likely cause of any warning on its trajectory's energy.", "known_errors": ["Against 15 barriers of small molecules on Ru, Rh, Ir and NiAl, derived from measurements (three are those of functionals that match molecular beams, one of them RPBE), the mean absolute error was 0.41 eV (46% of the mean size) in rev-vdW-DF2, 0.50 (55%) in r²SCAN+rVV10, 0.35 (39%) in optB88-vdW and 0.16 (18%) in RPBE. On average rev-vdW-DF2 put the 7 from the gas 0.56 eV (77%) too low, the 5 splittings on the surface 0.29 eV (31%) too low and the 3 recombinations 0.28 eV (22%) too high. In rev-vdW-DF2, 29 differences between them of over 0.2 eV (0.87 on average) were 58% off, and 86% had the right sign. So rev-vdW-DF2 missed our pass mark (0.2 eV and 25%, with differences under 50% off and 85% right in sign). RPBE met it. Trends between faces are barely tested. No measured case had a halogen, a precursor or a large ligand, or was on Mo or a silicide.", "A random 162 steps were searched again on PET-MAD alone, about three times as hard and from another seed. In rev-vdW-DF2 its top was over 0.1 eV lower (about 14% of a typical barrier) in 24, and that much higher in 11. Only 10 of the lower ones were converged saddles that lead to the products, and those were at most 0.5 eV lower.", "As a test of the program alone, VASP made r²SCAN+rVV10 single points on the same structures for 1099 steps of smaller fragments without spin. Its barriers differed from our DFT code's by a mean 0.004 eV (0.6% of their mean size), and by at most 0.03."], "outcome": "The top is a saddle that was converged on DFT's forces, with a negative curvature along its mode. DFT relaxations from its two sides gave the structures before and after it. Those could stop at 0.05 eV/Å, so either may be a shelf and no true minimum.", "top_above_the_reactants_eV": {"rev-vdW-DF2": 0.73, "r²SCAN+rVV10": 0.79, "optB88-vdW": 0.81, "RPBE": 0.92, "range": "0.19 eV, 23% of their mean size (0.08 eV without RPBE)"}, "reaction_energy_eV": {"rev-vdW-DF2": -0.41, "r²SCAN+rVV10": -0.34, "optB88-vdW": -0.25, "RPBE": 0.05, "range": "0.46 eV, 175% of their mean size (0.16 eV without RPBE)", "signs": "differ, but only by RPBE's"}, "rates": {"about": "By transition-state theory, at kT/h over the highest in free energy of the top and the two sides, with no tunnelling, diffusion or count of equivalent paths. Where two fragments meet, a constant is per site, and is to be multiplied by both coverages. The adsorbate's atoms vibrate harmonically on a rigid slab, with imaginary modes and those under 50 cm⁻¹ raised to that, which understates the entropy of what is loosely bound.", "°C": [200, 300, 400], "forward": {"rev-vdW-DF2_zero_point_change_to_the_top_eV": -0.15, "rev-vdW-DF2_prefactor_over_the_top_at_300_°C_per_s": "9.5e+11", "log10_rate_constant_per_s": {"rev-vdW-DF2": [5.8, 6.9, 7.7], "r²SCAN+rVV10": [5.1, 6.3, 7.2], "optB88-vdW": [4.9, 6.1, 7.0], "RPBE": [3.7, 5.2, 6.2], "range": [2.1, 1.7, 1.5], "range_without_RPBE": [0.9, 0.8, 0.7]}}, "backward": {"rev-vdW-DF2_zero_point_change_to_the_top_eV": 0.06, "rev-vdW-DF2_prefactor_over_the_top_at_300_°C_per_s": "1.2e+13", "log10_rate_constant_per_s": {"rev-vdW-DF2": [0.3, 2.6, 4.2], "r²SCAN+rVV10": [0.4, 2.6, 4.2], "optB88-vdW": [1.1, 3.2, 4.7], "RPBE": [3.1, 4.9, 6.1], "range": [2.8, 2.3, 1.9], "range_without_RPBE": [0.8, 0.6, 0.5]}}}, "in_rev-vdW-DF2": {"apart": {"CH3O*": "O to 1 Mo", "HCHO*": "C to 2 Mo; H to 1 Mo; O to 2 Mo", "H*": "H to 4 Mo"}, "along_the_path": {"before": {"eV_against_the_top_on_the_structures_mesh": -0.72, "parting_C1–H3_Å": 1.13, "bonded": "O to 1 Mo"}, "top": {"eV_against_the_top_on_the_structures_mesh": 0.0, "parting_C1–H3_Å": 1.62, "bonded": "C to 1 Mo; H to 2 Mo; O to 1 Mo"}, "after": {"eV_against_the_top_on_the_structures_mesh": -0.45, "parting_C1–H3_Å": 2.52, "bonded": "C to 1 Mo; H to 4 Mo; O to 1 Mo"}}, "at_the_top": {"bonds_to_the_slab_Å": {"C1–Mo(s)": [2.44], "H3–Mo(s)": [1.85, 2.02], "O5–Mo(s)": [1.99]}, "own_bonds_Å": {"C1–H2": 1.1, "C1–H4": 1.11, "C1–O5": 1.37}, "bader_charge_e": -0.82, "bader_charges_e": {"C1": 0.39, "H2": 0.03, "H3": -0.19, "H4": 0.03, "O5": -1.07}, "work_function_eV": {"clean": 4.15, "with_it": 4.21}, "d_band_centre_of_the_bonded_atoms_when_clean_eV": -0.32, "largest_move_of_a_slab_atom_Å": 0.15, "wavenumbers_cm-1": "763i 158 206 270 349 442 615 884 960 1102 1149 1379 1443 2854 2964", "structure_Å": "C1 0.00 0.00 1.96; H2 -0.65 0.32 2.79; H3 -1.14 0.48 0.91; H4 1.03 0.38 2.11; O5 -0.08 -1.34 1.71; Mo(s) 0.19 1.02 -0.25; Mo(s) -2.68 1.06 -0.27; Mo(s) 0.26 -1.87 -0.18"}}, "run_times": ["a search for a fragment's poses with the learned potential PET-MAD (113 atoms): 725 s on 16 vCPUs (Intel Xeon).", "a search for a step's saddles with the learned potential PET-MAD (113 atoms): 1,742 s on 16 vCPUs (AMD EPYC).", "rev-vdW-DF2 search for a saddle and its ends in our DFT code, with the learned potential PET-MAD choosing the steps, 2 runs (113 atoms): 931 to 7,091 s each on 16 vCPUs (AMD EPYC, Intel Xeon).", "rev-vdW-DF2 relaxation of a slab in our DFT code (108 atoms): 56 s on 16 vCPUs (AMD EPYC).", "rev-vdW-DF2 single point on a slab in our DFT code, with a search for lower electronic states, 3 runs (108 to 113 atoms): 31 to 1,487 s each on 16 vCPUs (AMD EPYC, Intel Xeon).", "r²SCAN+rVV10 single point on a slab in our DFT code, with a search for lower electronic states, 2 runs (108 to 113 atoms): 227 to 680 s each on 16 vCPUs (AMD EPYC, Intel Xeon).", "optB88-vdW single point on a slab in our DFT code, with a search for lower electronic states, 2 runs (108 to 113 atoms): 95 to 116 s each on 16 vCPUs (Intel Xeon).", "RPBE single point on a slab in our DFT code, with a search for lower electronic states, 2 runs (108 to 113 atoms): 122 to 145 s each on 16 vCPUs (Intel Xeon).", "searches for saddles and their ends with a learned potential, and not DFT (113 atoms): 34 s on one shared H100.", "rev-vdW-DF2 force constants of an adsorbate by finite differences in our DFT code (113 atoms): 883 s on 16 vCPUs (AMD EPYC)."]}